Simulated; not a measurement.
{"formula": "CaLaAg4Si4", "space_group": "P4/mmm", "property": "relaxed structure and formation energy", "method": {"name": "r²SCAN", "program": "dft", "known_error": "On alloys and other crystals with few anions or none in our tests, it missed measured formation enthalpies by 0.05 eV per atom and volumes by 1.5% on average. Its competing phases and elements may have used one too. Put on one zero, their energies agreed within 0.13 meV per atom in nine of ten, but about one magnetic run in fifty ended in another state."}, "notes": ["A learned potential took the relaxation's first steps, and DFT finished it. No distortion of lower symmetry was looked for, except any that an order of spins or orbitals brings, so the crystal may be unstable against one.", "The hull is built from a list of measured and predicted phases of these elements, in the same method. Most of those were relaxed by a learned potential and then loosely by DFT, which in a few left the potential's cell as it was.", "In our tests the cohesive energies of 22 transition metals missed by 0.4 eV per atom on average, and a compound carries its elements' errors in proportion.", "The states at the Fermi level are averaged over about 0.1 eV.", "A label such as Si1 counts that element's sites, in the structure's order.", "The formation energy is relative to fcc Ca, double hcp La, fcc Ag and diamond Si.", "Our list of phases has no other structure of this formula, so none was compared."], "values": {"formation_energy_eV_per_atom": -0.399, "energy_above_hull_meV_per_atom": 2, "cohesive_energy_eV_per_atom": 4.02, "band_gap_eV": 0.0, "states_at_fermi_level_per_eV_per_atom": 0.26, "unenhanced_sommerfeld_coefficient_mJ_per_K2_per_mol_of_atoms": 0.61, "density_g_per_cm3": 6.18, "volume_Å3_per_atom": 19.41, "magnetic_order": "none", "dimensions_of_bonding": 3, "is_polar": false, "nearest_neighbours_Å": {"Si–Si": 2.3, "Ag–Si": 2.59, "Ca–Si": 3.24, "La–Si": 3.24}, "neighbours": {"Ca": "8 Si at 3.24 Å and 8 Ag at 3.37 Å", "La": "8 Si at 3.24 Å and 8 Ag at 3.44 Å", "Ag": "4 Si (2 at 2.59 and 2 at 2.63 Å), 4 Ag at 3.03 Å, 2 Ca at 3.37 Å and 2 La at 3.44 Å", "Si1": "1 Si at 2.33 Å, 4 Ag at 2.63 Å and 4 La at 3.24 Å", "Si2": "1 Si at 2.30 Å, 4 Ag at 2.59 Å and 4 Ca at 3.24 Å"}, "lowest_mixture_of_other_formulas": [{"formula": "LaAg2Si2", "space_group": "I4/mmm", "share_of_atoms": 0.5, "formation_energy_eV_per_atom": -0.491, "structure_is_from": "the Materials Project"}, {"formula": "Ca2AgSi3", "space_group": "Fmmm", "share_of_atoms": 0.3, "formation_energy_eV_per_atom": -0.516, "structure_is_from": "the Materials Project"}, {"formula": "Ag", "share_of_atoms": 0.15}, {"formula": "Si", "share_of_atoms": 0.05}], "energy_above_that_mixture_meV_per_atom": 2}, "structure": {"cell": {"a": 4.279, "c": 10.598}, "sites": [["Ca", "1a", 0, 0, 0], ["La", "1d", 0.5, 0.5, 0.5], ["Ag", "4i", 0, 0.5, 0.2454], ["Si", "2g", 0, 0, 0.3902], ["Si", "2h", 0.5, 0.5, 0.1083]], "relaxed_in": "r²SCAN", "before_relaxation": {"source": "a calculated one, made by putting other elements into a structure from the Materials Project or the Crystallography Open Database and relaxing it with the learned potential PET-OMat", "space_group": "P4/mmm", "cell": {"a": 4.298, "c": 10.639}, "sites": [["Ca", "1a", 0, 0, 0], ["La", "1d", 0.5, 0.5, 0.5], ["Ag", "4i", 0, 0.5, 0.2461], ["Si", "2g", 0, 0, 0.3896], ["Si", "2h", 0.5, 0.5, 0.1086]]}}, "notes_on_the_results": {"notes": ["No lower state came from starting with parallel spins."]}, "run_times": {"relaxation_and_ground_state": ["The learned potential PET-MAD, first guess at the structure, which DFT may not use (10 atoms): 10 s on 4 vCPUs (Intel Xeon).", "r²SCAN single point, 5 runs (10 atoms): from 10 s (192 k-points, light settings) to 19 s (432 k-points) on 4 vCPUs (AMD EPYC), summing to 74 s.", "r²SCAN relaxation (10 atoms, 196 k-points, 4 steps): 16 s on 4 vCPUs (AMD EPYC).", "r²SCAN single point with band energies (10 atoms, 256 k-points, bands at 115 k-points): 9 s on 16 vCPUs (AMD EPYC).", "Together these used 9.1 vCPU-minutes."]}}